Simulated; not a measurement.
{"formula": "Pd5B", "space_group": "Cm", "property": "plasma frequency and Fermi velocity", "method": {"name": "r²SCAN", "program": "The DFT code and BoltzTraP2 26.3.1", "known_error": "In our tests on 28 metals, its plasma frequencies missed the measured ones by 13% in the median and were mostly too high, most of all in the magnets Fe and FeSn, at 1.7 and 2.6 times the measured."}, "notes": ["BoltzTraP2 interpolated the bands from 2018 irreducible k-points. The sums over the Fermi surface are at 300 K, without spin–orbit coupling. The plasma frequency is Drude's, unscreened. All electrons are taken to have one mean free path λ, which isn't calculated. Correlations that make electrons heavier are left out."], "caution": "The crystal's structure or ground state is in some doubt; see the notes after the results.", "values": {"plasma_frequency_eV": 4.75, "rms_fermi_velocity_1e5_m_per_s": 4.6, "resistivity_times_mean_free_path_1e-16_ohm_m2": 11.0, "lowest_plasma_frequency_eV": 3.88, "highest_plasma_frequency_eV": 5.82, "resistivity_times_mean_free_path_along_best_axis_1e-16_ohm_m2": 6.93, "resistivity_times_mean_free_path_along_worst_axis_1e-16_ohm_m2": 17.0}, "structure": {"cell": {"a": 9.134, "b": 2.781, "c": 6.685, "beta": 104.46}, "sites": [["Pd", "2a", 0, 0, 0], ["Pd", "2a", 0.0834, 0, 0.4338], ["Pd", "2a", 0.3056, 0, 0.2043], ["Pd", "2a", 0.3909, 0, 0.6295], ["Pd", "2a", 0.6965, 0, 0.811], ["B", "2a", 0.6305, 0, 0.2151]], "relaxed_in": "r²SCAN", "starting_structure": "a calculated one from the Alexandria database"}, "ground_state": {"method": "r²SCAN", "program": "dft", "energy_above_hull_meV_per_atom": 78, "magnetic_order": "none"}, "notes_on_the_results": {"notes": ["The plasma frequency is 5.82 eV along b, 4.32 at 19° from the normal to the ab plane and 3.88 at 19° from a, with a root mean square of 4.75. On their own k-mesh, these sums have 0.56 states per eV and atom at the Fermi level.", "The resistivity times λ is 6.93 × 10⁻¹⁶ Ω m² along b, 14.2 at 22° from [101] and 17.0 at 3° from [10−1], with a harmonic mean of 11.0.", "The remaining notes are on the crystal's structure and ground state.", "The crystal lies 78 meV per atom above another structure of this formula, one from the Materials Project in space group P2_1/c."]}, "run_times": {"this_property": ["r²SCAN single point with band energies (6 atoms, 576 k-points, bands at 262 k-points): 51 s on 4 vCPUs (AMD EPYC).", "r²SCAN single point with band energies, 5 runs (6 atoms, 576 k-points): from 14 s (bands at 320 k-points) to 19 s (bands at 1,009 k-points) on 16 vCPUs (AMD EPYC), summing to 82 s.", "BoltzTraP2, band interpolation and Boltzmann transport, 3 runs (6 atoms, 8 bands): from 11 s (262 irreducible k-points) to 26 s (2,018 irreducible k-points) on 4 vCPUs (AMD EPYC), summing to 48 s.", "Together these used 28 vCPU-minutes."]}}